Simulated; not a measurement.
{"title": "C in place of P, by its depth in GaP(110)", "sort": "surface segregation", "process": "epitaxy on GaP from the vapour, or its doping, pretreatment or contamination", "equation": "C (deep) + P (shallow) → C (shallow) + P (deep)", "surface": "GaP(110): unreconstructed, and the face of cleavage rather than the usual one of growth. It is clean.", "series": [{"series": "surface segregation, as the crystal changes (dopant: C; its sublattice: anion sites; face: (110); cover: none)", "what_changes": "the crystal", "here": "GaP"}, {"series": "surface segregation, as the face changes (dopant: C; its sublattice: anion sites; crystal: GaP; cover: none)", "what_changes": "the face", "here": "(110)"}, {"series": "surface segregation, as the dopant changes (its sublattice: anion sites; crystal: GaP; face: (110); cover: none)", "what_changes": "the dopant", "here": "C"}], "method": {"slab": "The slab has 9 atomic layers, and was built at the bulk's r²SCAN+rVV10 lattice constants. Its lowest layer is held, as is the underside's ending of H. The top's reconstruction and cover were chosen, and weren't tested against others. The dopant was relaxed from the lattice's sites. No other form, such as an interstitial, was searched for. For this record DFT relaxed all but the 24 held atoms of the slab's 120 (Ga₅₄P₅₃CH₁₂), in a periodic cell of 11.53 by 10.87 Å at 90° (1.25 nm²) that is 30 Å high.", "dft": "Plane-wave PAW DFT in our DFT code, with a cutoff of 510 eV (around which the plane waves fade out), a 2×2 mesh of k-points shifted from Γ by 0.5 and 0.5 of a step, Gaussian smearing of 0.02 eV and a dipole correction. Structures were converged on r²SCAN+rVV10's own forces, to 0.03 eV/Å unless a doubt says otherwise, by our optimiser, in which a learned potential only chooses the next point. Each energy is then a single point with a search for lower electronic states, magnetic ones included. The values in HSE06-D3(BJ), rev-vdW-DF2, RPBE and ωB97M-V are such single points on r²SCAN+rVV10's structures, and not those methods' own minima or saddles. RPBE has no dispersion term, so can put a state that dispersion binds, as it does a large adsorbed molecule, far too high.", "search": "Each slab was relaxed by DFT from the built lattice, with no search for rebuilt forms, so a lower form may exist.", "warnings": "The optimiser's points go through the program's interface for dynamics, which can warn of a trajectory's energy whenever the search jumps to an unrelated structure. A real change of electronic state at a given structure shows against its single point, and is then listed as a doubt."}, "known_errors": ["This sort of step missed our check against measurements. Against 6 measured segregation enthalpies on Si(001) and Ge(001), r²SCAN+rVV10 was off by 0.29 eV on average (53% of their mean size), and too low in 4. On the same structures the error was 0.30 eV (53%) in HSE06-D3(BJ), 0.26 eV (47%) in rev-vdW-DF2, 0.28 eV (51%) in RPBE. Of 9 differences over 0.3 eV between those cases, r²SCAN+rVV10 had the right sign in 8, and was off by 0.39 eV (72%) on average. The references are all one laboratory's, from growth that may not have reached equilibrium, and no compound was checked.", "On our structures, mostly of non-metals, VASP's single points repeated 133 of r²SCAN+rVV10's barriers to 0.008 eV on average (1% of their mean size), and 159 reaction energies to 0.012 eV (1%). A finer k-mesh moved such values by under 0.01 eV on average (under 1%), and by 0.17 eV at most.", "Segregation energies can depend more on the k-mesh than that average, where the dopant gives a carrier. A dopant can also give its carrier to the surface's own states, and its energy then needn't have levelled off by the deep reference's layer.", "Energies are electronic ones, extrapolated to no smearing, with no zero-point, thermal or entropy terms and no spin–orbit coupling. They hold for this slab and coverage, and the slab's size wasn't varied for this case."], "values": [{"quantity": "segregation energy to the top atomic layer", "definition": "The neutral slab's energy with the C atom there, less that with it in the sixth atomic layer, so it's negative where the shallower site is favoured. There is one C atom to 125 Å² of the face, so neither state is the dilute bulk's.", "eV": {"r²SCAN+rVV10": -0.15, "HSE06-D3(BJ)": -0.46, "rev-vdW-DF2": 0.21, "RPBE": 0.12}, "agreement": "The slab's 3 methods with dispersion disagree on the sign, and span 0.67 eV, or 447% of r²SCAN+rVV10's value. RPBE, without dispersion, has the opposite sign to r²SCAN+rVV10."}, {"quantity": "segregation energy to the second atomic layer", "definition": "As for the value before, at this site.", "eV": {"r²SCAN+rVV10": -0.18, "HSE06-D3(BJ)": -0.22, "rev-vdW-DF2": -0.1, "RPBE": -0.11}, "agreement": "The slab's 3 methods with dispersion agree on the sign, and span 0.12 eV, or 67% of r²SCAN+rVV10's value. RPBE, without dispersion, has the same sign as r²SCAN+rVV10."}, {"quantity": "segregation energy to the third atomic layer", "definition": "As for the value before, at this site.", "eV": {"r²SCAN+rVV10": 0.07, "HSE06-D3(BJ)": 0.05, "rev-vdW-DF2": 0.09, "RPBE": 0.12}, "agreement": "The slab's 3 methods with dispersion agree on the sign, and span 0.04 eV. RPBE, without dispersion, has the same sign as r²SCAN+rVV10."}, {"quantity": "segregation energy to the fourth atomic layer", "definition": "As for the value before, at this site.", "eV": {"r²SCAN+rVV10": -0.05, "HSE06-D3(BJ)": -0.06, "rev-vdW-DF2": -0.03, "RPBE": -0.03}, "agreement": "The slab's 3 methods with dispersion agree on the sign, and span 0.03 eV."}], "notes": ["HSE06-D3(BJ)'s values are less sure, since the program warned of the state “C in the second atomic layer”, the state “C in the third atomic layer”, the state “C in the fourth atomic layer” and the state “C in the sixth atomic layer” (gap may close)."], "states": {"about": "All of these are r²SCAN+rVV10's, unless a key names another method. An atom's number is its place in the cell, and a bonded neighbour is any atom within about 1.3 times the sum of the covalent radii, which at a saddle can be a mere contact. Atoms' moments are Hirshfeld's. A slab's gap and edges are those of the whole thin slab at its k-points, surface states and underside included, so they aren't the material's own. Those points omit Γ, so they can overstate even the slab's gap, and serve only to compare states. The dipole is the whole cell's, and is positive where its positive end is on top.", "each": [{"state": "C in the top atomic layer", "formula": "Ga₅₄P₅₃CH₁₂", "forms_relaxed_by_dft": 1, "bonded_neighbours_Å": {"C2": "Ga4 1.96, Ga5 1.96, Ga14 2.00"}, "bader_charges_e": {"C2": -1.21}, "moments_muB": {"cell": 1.0, "C2": 0.67}, "gap_eV": {"r²SCAN+rVV10": 1.34, "HSE06-D3(BJ)": 1.82}, "band_edges_from_the_vacuum_eV": {"r²SCAN+rVV10": {"highest_filled": -5.54, "lowest_empty": -4.2}, "HSE06-D3(BJ)": {"highest_filled": -5.75, "lowest_empty": -3.93}}, "dipole_e_Å": -0.17, "positions_Å": "C2 3.84 1.44 22.18; Ga4 2.04 2.20 22.21; Ga5 5.65 2.20 22.21; Ga14 3.84 0.01 20.79"}, {"state": "C in the second atomic layer", "formula": "Ga₅₄P₅₃CH₁₂", "forms_relaxed_by_dft": 1, "bonded_neighbours_Å": {"C17": "Ga5 1.97, Ga21 2.02, Ga20 2.02, Ga29 2.03"}, "bader_charges_e": {"C17": -1.46}, "moments_muB": {"cell": 0.97}, "gap_eV": {"r²SCAN+rVV10": 0.06, "HSE06-D3(BJ)": 0.15}, "band_edges_from_the_vacuum_eV": {"HSE06-D3(BJ)": {"highest_filled": -6.02, "lowest_empty": -5.87}}, "dipole_e_Å": -0.43, "positions_Å": "Ga5 5.76 2.61 21.95; C17 5.77 4.04 20.60; Ga20 4.10 5.19 20.74; Ga21 7.43 5.19 20.74; Ga29 5.77 2.85 18.96"}, {"state": "C in the third atomic layer", "formula": "Ga₅₄P₅₃CH₁₂", "forms_relaxed_by_dft": 1, "bonded_neighbours_Å": {"C26": "Ga38 2.02, Ga29 2.03, Ga28 2.03, Ga14 2.03"}, "bader_charges_e": {"C26": -1.45}, "moments_muB": {"cell": 0.83}, "gap_eV": {"r²SCAN+rVV10": 0.04, "HSE06-D3(BJ)": 0.11}, "band_edges_from_the_vacuum_eV": {"HSE06-D3(BJ)": {"highest_filled": -5.92, "lowest_empty": -5.81}}, "dipole_e_Å": -0.34, "positions_Å": "Ga14 3.84 0.17 20.43; C26 3.84 1.32 18.75; Ga28 2.18 2.48 18.75; Ga29 5.51 2.48 18.75; Ga38 3.84 0.13 17.12"}, {"state": "C in the fourth atomic layer", "formula": "Ga₅₄P₅₃CH₁₂", "forms_relaxed_by_dft": 1, "bonded_neighbours_Å": {"C41": "Ga53 2.02, Ga29 2.02, Ga45 2.03, Ga44 2.03"}, "bader_charges_e": {"C41": -1.45}, "moments_muB": {"cell": 0.63}, "gap_eV": {"r²SCAN+rVV10": 0.02, "HSE06-D3(BJ)": 0.1}, "dipole_e_Å": -0.28, "positions_Å": "Ga29 5.77 2.85 18.47; C41 5.77 4.03 16.83; Ga44 4.11 5.19 16.86; Ga45 7.43 5.19 16.86; Ga53 5.77 2.85 15.19"}, {"state": "C in the sixth atomic layer", "formula": "Ga₅₄P₅₃CH₁₂", "forms_relaxed_by_dft": 1, "bonded_neighbours_Å": {"C65": "Ga53 2.02, Ga77 2.02, Ga69 2.03, Ga68 2.03"}, "bader_charges_e": {"C65": -1.45}, "gap_eV": {"r²SCAN+rVV10": 0.01, "HSE06-D3(BJ)": 0.09}, "dipole_e_Å": -0.13, "positions_Å": "Ga53 5.77 2.85 14.64; C65 5.77 4.01 12.99; Ga68 4.11 5.18 12.99; Ga69 7.43 5.18 12.99; Ga77 5.77 2.84 11.35"}]}, "run_times": ["r²SCAN+rVV10 relaxation in our DFT code, with the learned potential PET-MAD choosing the steps, 5 runs (120 atoms): 498 to 1,253 s each on 16 vCPUs (AMD EPYC, Intel Xeon).", "r²SCAN+rVV10 single point in our DFT code, with a search for lower electronic states, 5 runs (120 atoms): 228 to 757 s each on 16 vCPUs (AMD EPYC, AMD EPYC 9755, Intel Xeon).", "rev-vdW-DF2 single point in our DFT code, with a search for lower electronic states, 5 runs (120 atoms): 162 to 331 s each on 16 vCPUs (AMD EPYC, AMD EPYC 9755, Intel Xeon, Intel Xeon 6975P-C).", "RPBE single point in our DFT code, with a search for lower electronic states, 5 runs (120 atoms): 165 to 222 s each on 16 vCPUs (AMD EPYC, Intel Xeon).", "HSE06-D3(BJ) single point in our DFT code, with a search for lower electronic states, 5 runs (120 atoms): 27 to 47 s each on one H100.", "ωB97M-V single point in our DFT code, with a search for lower electronic states (120 atoms): 87 s on one H100."]}